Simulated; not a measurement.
{"formula": "Y3CuGa2", "space_group": "Pnma", "property": "Bader charges", "method": {"name": "r²SCAN, with Bader's analysis of the density", "program": "our DFT code", "known_error": "In our tests on over 100 crystals, our DFT code's and VASP's mean charges of an element differed by 0.01 e in the median, and by about 0.3 e at most, in perchlorates, where our DFT code's match a calculation with all the electrons."}, "notes": ["Sites are numbered by element in the order of the structure's list, and are given only where an element's atoms differ by 0.05 e or more.", "A Bader charge is not an oxidation state: in a salt it's usually smaller, and in an alloy it also counts how the atoms share the space.", "Our own script averages the atoms' charges, and gives any maximum of the density on a bond between two like atoms of a non-metal or metalloid to those atoms.", "Electrons between the atoms, as in an electride, count as an atom's unless the density has a maximum there."], "caution": "The crystal's structure or ground state is in some doubt; see the notes after the results.", "values": {"mean_charges_e": {"Y": 1.51, "Cu": -1.05, "Ga": -1.74}, "charges_of_unlike_sites_e": {"Y1": 1.57, "Y2": 1.49, "Y3": 1.47, "Ga1": -1.9, "Ga2": -1.57}, "mean_basin_volumes_Å3": {"Y": 18.6, "Cu": 20.7, "Ga": 31.8}}, "structure": {"cell": {"a": 11.717, "b": 4.223, "c": 11.319}, "sites": [["Y", "4c", 0.0539, 0.25, 0.1302], ["Y", "4c", 0.2181, 0.25, 0.803], ["Y", "4c", 0.3755, 0.25, 0.063], ["Cu", "4c", 0.1247, 0.25, 0.3809], ["Ga", "4c", 0.3095, 0.25, 0.5015], ["Ga", "4c", 0.4816, 0.25, 0.8179]], "relaxed_in": "r²SCAN", "starting_structure": "a calculated one from the Alexandria database"}, "ground_state": {"method": "r²SCAN", "program": "our DFT code", "energy_above_hull_meV_per_atom": 25, "magnetic_order": "ferromagnetic", "kind_of_order_is_decided_in_this_method": false}, "notes_on_the_results": {"notes": ["The remaining notes are on the crystal's structure and ground state.", "The magnetic order is undecided, since a rougher run with opposed spins, which are slight within the atomic spheres, ended near or below parallel spins and wasn't followed up. DFT often gives a metal weak moments that the real one lacks, so this one's may not be real."]}, "run_times": {"this_property": ["Our DFT code, r²SCAN single point with Bader charges (24 atoms, 162 k-points, spin-polarised): 4.3 min on 16 vCPUs (Intel Xeon)."]}}